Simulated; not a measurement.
{"formula": "Mo3Te2Se7Br10", "space_group": "P-1", "property": "effective masses", "method": {"name": "r²SCAN+rVV10 without spin–orbit coupling or phonons, as the bare bands' conductivity masses, averaged over each edge's carriers at 300 K", "program": "The DFT code and BoltzTraP2 26.3.1"}, "notes": ["A carrier's mass is the harmonic mean over directions.", "The distance to the next band is the least at one k-point, among the states within 0.1 eV of the edge.", "Spin–orbit coupling on its heavy atoms can change the masses markedly.", "Coordinates of k are in the reciprocal axes of the conventional cell.", "The remaining notes are on the crystal's structure and ground state.", "The gap in r²SCAN+rVV10 is typically 20 to 30% too narrow, by our tests."], "caution": "Some of these results are doubtful; see the notes after them.", "structure": {"cell": {"a": 10.229, "b": 11.048, "c": 12.512, "alpha": 86.24, "beta": 85.34, "gamma": 75.78}, "sites": [["Mo", "2i", 0.1058, 0.0069, 0.1336], ["Mo", "2i", 0.1061, 0.0087, 0.352], ["Mo", "2i", 0.2974, 0.0947, 0.2231], ["Te", "2i", 0.3444, 0.3354, 0.2142], ["Te", "2i", 0.3675, 0.453, 0.633], ["Se", "2i", 0.0556, 0.2014, 0.2341], ["Se", "2i", 0.0908, 0.0462, 0.7408], ["Se", "2i", 0.118, 0.8116, 0.2551], ["Se", "2i", 0.2756, 0.1118, 0.0164], ["Se", "2i", 0.2752, 0.1176, 0.4329], ["Se", "2i", 0.3591, 0.9161, 0.096], ["Se", "2i", 0.3598, 0.9213, 0.3653], ["Br", "2i", 0.0859, 0.8514, 0.9818], ["Br", "2i", 0.0878, 0.8542, 0.5252], ["Br", "2i", 0.1133, 0.4935, 0.2071], ["Br", "2i", 0.1699, 0.5152, 0.5098], ["Br", "2i", 0.2599, 0.5889, 0.7908], ["Br", "2i", 0.2774, 0.2626, 0.7062], ["Br", "2i", 0.4072, 0.3766, 0.0201], ["Br", "2i", 0.4073, 0.6586, 0.2368], ["Br", "2i", 0.4438, 0.8919, 0.7886], ["Br", "2i", 0.4685, 0.6723, 0.5489]], "relaxed_in": "r²SCAN+rVV10", "starting_structure": "a measured one from the Crystallography Open Database"}, "values": {"electron_mass_mₑ": 4.4, "electron_masses_by_direction_mₑ": {"at 10° from [01−1]": 3.3, "at 4° from [011]": 3.8, "at 4° from the normal to the bc plane": 8.2}, "electron_density_of_states_mass_mₑ": 4.2, "effective_density_of_conduction_states_at_300_K_per_cm3": 2.2e+20, "conduction_bottom_at": "near k = (0.28, 0.47, 0.47)", "distance_to_the_next_conduction_band_eV": 0.0, "hole_mass_mₑ": 3.1, "hole_masses_by_direction_mₑ": {"at 18° from a": 1.5, "at 15° from c": 3.7, "at 10° from the normal to the ac plane": 26}, "hole_density_of_states_mass_mₑ": 3.3, "effective_density_of_valence_states_at_300_K_per_cm3": 1.5e+20, "valence_top_at": "zone-boundary point k = (0, 0, 0.5)", "distance_to_the_next_valence_band_eV": 0.0}, "ground_state": {"method": "r²SCAN+rVV10", "program": "dft", "energy_above_hull_meV_per_atom": 1, "magnetic_order": "none"}, "notes_on_the_results": {"on_the_method": {"known_error": "We have no test on bands as narrow as its electrons' and holes', whose masses depend strongly on the functional, and whose real carriers often hop as small polarons."}}, "run_times": {"this_property": ["r²SCAN+rVV10 single point with band energies, 6 runs (44 atoms, 8 k-points): from 28 s (bands at 1 k-point) to 12 min (bands at 274 k-points) on 16 vCPUs (Intel Xeon), summing to 34 min.", "BoltzTraP2, band interpolation and Boltzmann transport (44 atoms, 12 bands, 470 irreducible k-points): 4 s on 4 vCPUs (AMD EPYC).", "Together these used 8.9 vCPU-hours."]}}